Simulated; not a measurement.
{"formula": "C16H15NO3S2", "space_group": "P-1", "property": "point defect", "of": {"defect": "F on O's site", "site": ["O", "2i", 0.313, 0.5892, 0.2827]}, "method": {"name": "r²SCAN+rVV10 supercell at one k-point, searched from several starting structures in PBEsol, corrected for its size, and set against HSE06's band edges", "program": "VASP 6.6.1, with our DFT code for the band edges and the permittivity, and pydefect 0.10.1 for the correction"}, "notes": ["The remaining notes are on the crystal's structure and ground state.", "In a crystal of molecules, the gap in r²SCAN+rVV10 was typically 35 to 45% narrower than by G₀W₀ in our tests."], "caution": "Some of these results are doubtful; see the notes after them.", "structure": {"cell": {"a": 8.601, "b": 9.143, "c": 11.012, "alpha": 105.73, "beta": 92.1, "gamma": 111.53}, "sites": [["C", "2i", 0.0003, 0.1429, 0.1367], ["C", "2i", 0.077, 0.3285, 0.5622], ["C", "2i", 0.0824, 0.3418, 0.6922], ["C", "2i", 0.0838, 0.7071, 0.5193], ["C", "2i", 0.154, 0.9687, 0.852], ["C", "2i", 0.1641, 0.1563, 0.1818], ["C", "2i", 0.2247, 0.3454, 0.5083], ["C", "2i", 0.2303, 0.3688, 0.766], ["C", "2i", 0.2428, 0.8203, 0.9587], ["C", "2i", 0.292, 0.9473, 0.9064], ["C", "2i", 0.3254, 0.2574, 0.1756], ["C", "2i", 0.3409, 0.0897, 0.2846], ["C", "2i", 0.3729, 0.37, 0.5802], ["C", "2i", 0.3746, 0.3807, 0.7087], ["C", "2i", 0.3797, -0.0052, 0.3613], ["C", "2i", 0.439, 0.2148, 0.2423], ["H", "2i", 0.0302, 0.6673, 0.2639], ["H", "2i", 0.0587, 0.6507, 0.5959], ["H", "2i", 0.1484, 0.8405, 0.5656], ["H", "2i", 0.165, 0.0624, 0.8064], ["H", "2i", 0.1698, 0.665, 0.4632], ["H", "2i", 0.2237, 0.3407, 0.4088], ["H", "2i", 0.2329, 0.3802, 0.8669], ["H", "2i", 0.3196, 0.7756, 0.0062], ["H", "2i", 0.323, 0.8621, 0.3128], ["H", "2i", 0.3328, 0.0176, 0.4528], ["H", "2i", 0.4288, 0.361, 0.0362], ["H", "2i", 0.4227, 0.0219, 0.9059], ["H", "2i", 0.4247, 0.7314, 0.7442], ["H", "2i", 0.4867, 0.3813, 0.5378], ["H", "2i", 0.4837, 0.967, 0.6197], ["O", "2i", 0.1734, 0.0529, 0.2481], ["O", "2i", 0.313, 0.5892, 0.2827], ["O", "2i", 0.4665, 0.6643, 0.1068], ["N", "2i", 0.3635, 0.3777, 0.1113], ["S", "2i", 0.0274, 0.7259, 0.9417], ["S", "2i", 0.433, 0.5728, 0.1983]], "relaxed_in": "r²SCAN+rVV10", "starting_structure": "a measured one from the Crystallography Open Database"}, "values": {"host_band_gap_eV": 3.35, "stable_charges": [1, 0, -1], "transition_levels": [{"charges": "+1/0", "above_valence_band_eV": 0.46, "below_conduction_band_eV": 2.89}, {"charges": "0/-1", "above_valence_band_eV": 0.87, "below_conduction_band_eV": 2.48}], "formation_energy_with_fermi_level_at_valence_band_top_eV": {"+1": 2.02, "0": 2.48, "-1": 3.35}, "formation_energy_with_fermi_level_in_mid_gap_eV": 1.68, "growth_for_these_energies": {"chemical_potentials_from_elements_at_0_K_eV": {"F": -3.71, "O": -2.56}, "in_equilibrium_with": ["the phases into which the crystal would decompose, in its place", "elemental C", "solid CH₄ from the Materials Project", "solid H₂O from the Materials Project", "solid (NH₄)₂S₅ from the Materials Project", "solid (NH₄)₂S from OQMD", "solid NH₄F from the Materials Project"]}, "unpaired_electrons": {"+1": 0, "0": 1, "-1": 0}}, "ground_state": {"method": "r²SCAN+rVV10", "program": "our DFT code", "energy_above_hull_meV_per_atom": 228, "magnetic_order": "none"}, "notes_on_the_results": {"notes": ["Charges from +1 to −1 were calculated, in a supercell of 74 atoms whose images lie 8.6 Å apart. There, at one mean-value k-point, away from Γ, VASP relaxed twelve defect structures with PBEsol, and then, with r²SCAN+rVV10, the best at each charge that the defect held. A relaxation stops, often at its first step in the second functional, once it is predicted to gain under 4 meV more in the first or 8 meV in the second, and that gain is counted. One that runs out of steps may have up to 50 meV left. The size correction (after Kumagai and Oba) uses a static permittivity of 2.7 to 3.9 by axis. Of three sites it is on the one that is lowest at a charge of +1, by 0.07 and 1.57 eV in PBEsol. Its other charges were started only there, and on another site its levels may differ.", "Aligned by the mean electrostatic potential, HSE06's valence-band top lies 0.34 eV below r²SCAN+rVV10's, and its conduction-band bottom 0.35 eV above r²SCAN+rVV10's, whose gap is 2.66 eV with the supercell's settings. Unless it is said below, a deep level stays put while those edges move, so its depth changes by that edge's shift.", "At a charge of +1, it has 1 S at 1.55 Å, where O had 1 S at 1.44 Å. At a charge of 0, with one unpaired electron and 83% of the atoms' spin on one S, one F and one O, it has 1 S at 1.87 Å and 2 H at 2.18 to 2.22 Å, where O had 1 S at 1.44 Å, and lies 0.7 Å off the site. At a charge of −1, it has 3 H at 1.96 to 2.06 Å and 1 S at 2.19 Å, where O had 1 S at 1.44 Å, and lies 0.9 Å off the site.", "By these energies the crystal can't form from H₂, N₂ and O₂ at 1000 K and 1 bar (−0.71 eV for H, −1.03 eV for N and −1.10 eV for O), so, of the growths that its competing phases allow, the one that needs the least of those gases is taken, whether or not it is the best. These energies put the crystal 228 meV per atom above its competing phases of other formulas, so it is taken as level with them, which narrows the chemical potentials' range or fixes them.", "The following capture's numbers are only for information, and aren't settled, since its level may in truth be shallow. At a charge of 0 the defect can capture an electron from the conduction-band bottom, which frees 2.47 eV. The atoms then move, by 3.8 amu^½ Å in mass-weighted distance, and give 1.33 eV to phonons, so the emission peaks at 1.15 eV. Of that relaxation, 0.11 eV is the correction for the cell's size, mostly for the ions' polarisation beyond it. The motion and its forces are only those within the cell. By the forces that set off that motion, the phonons' mean energy is 83 meV, and so the Huang–Rhys factor is 16. That makes the band 0.78 eV wide at half its height in the cold, and 0.81 eV at 300 K. The two states' parabolas cross 0.25 eV up, which is the classical barrier to capture without light. Any error in HSE06's gap passes into these energies.", "At a charge of −1 at least one starting structure didn't settle, or rearranged the whole cell, and is left out.", "No growth is in equilibrium with so unstable a crystal. Its own atoms' chemical potentials are on average 0.23 eV higher than those that are used, and one element's may be many times that, which would shift the formation energies, but not the levels.", "The depth of the level (0/−1) is nearly all the valence-band top's move to HSE06's and the size correction, so it may in truth be shallow. Only the nearest neighbours are listed, so longer bonds may be left out. HSE06 often makes so wide a gap too narrow, by a few tenths of an eV or, in the widest, by over 2 eV, so levels may lie further from one edge or both than is given, and one just inside the true gap may be missed. The edges' error also passes into the formation energies of charged states, and of those with a shallow or localised carrier.", "The remaining notes are on the crystal's structure and ground state.", "Its volume ends 7% smaller than in the measured structure from which it began. The calculation leaves out thermal and zero-point expansion."], "on_the_method": {"known_error": "Twenty donors' levels were 0.15 eV from measured ones on average, but the seven deeper than 0.1 eV were 0.4 off and the worst 1.4; formation energies were 0.5 eV off for Schottky and Frenkel pairs, nearly all in halides, and a like calculation of neutral oxygen vacancies was 0.8 eV off."}}, "run_times": {"this_property": ["Our DFT code, r²SCAN single point, 2 runs (74 atoms): 18 s (18 k-points) and 26 s (60 k-points) on 16 vCPUs.", "Our DFT code, r²SCAN single point with band energies, 4 runs (74 atoms): from 20 s (18 k-points, bands at 15 k-points) to 56 s (18 k-points, bands at 70 k-points) on 16 vCPUs (Intel Xeon), summing to 2.3 min.", "Our DFT code, HSE06 single point with band energies (74 atoms, 12 k-points, bands at 3 k-points): 5.6 min on 32 vCPUs (Intel Xeon).", "Our DFT code, r²SCAN DFPT Γ-point phonons, permittivity and Born charges with their ground state (74 atoms, 24 k-points, further k-points of its own for the field's response): 7.0 min on 16 vCPUs (Intel Xeon).", "pydefect, finite-size charge corrections, 14 runs: 2 to 3 s each on 4 vCPUs (AMD EPYC), summing to 34 s.", "Its runs, timed or not, include those on the perfect crystal, and any on an element, but not those behind its hull of competing phases."]}}